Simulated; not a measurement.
{"formula": "CaCuBN", "space_group": "P4/nmm", "property": "relaxed structure and formation energy", "method": {"name": "r²SCAN", "program": "dft", "known_error": "On compounds other than oxides and halides in our tests, it missed measured formation enthalpies by 0.06 eV per atom and volumes by 1.6% on average. Its competing phases and elements may have used any of our builds. Put on one zero, their energies agreed within 0.13 meV per atom in nine of ten, but about one magnetic run in fifty ended in another state."}, "notes": ["A learned potential took the relaxation's first steps, and DFT finished it. No distortion of lower symmetry was looked for, except any that an order of spins or orbitals brings, so the crystal may be unstable against one.", "The hull is built from a list of measured and predicted phases of these elements, in the same method. Most of those were relaxed by a learned potential and then loosely by DFT, which in a few left the potential's cell as it was.", "In our tests the cohesive energies of 22 transition metals missed by 0.4 eV per atom on average, and a compound carries its elements' errors in proportion.", "The states at the Fermi level are averaged over about 0.1 eV.", "The formation energy is relative to fcc Ca, fcc Cu, α-rhombohedral B and N₂ molecules.", "Our list of phases has no other structure of this formula, so none was compared."], "structure": {"origin_choice": 2, "cell": {"a": 3.514, "c": 7.902}, "sites": [["Ca", "2c", 0.25, 0.25, 0.3464], ["Cu", "2a", 0.75, 0.25, 0], ["B", "2c", 0.25, 0.25, 0.8247], ["N", "2c", 0.25, 0.25, 0.6524]], "relaxed_in": "r²SCAN", "before_relaxation": {"source": "a calculated one from the Alexandria database", "space_group": "P4/nmm", "origin_choice": 2, "cell": {"a": 3.537, "c": 7.958}, "sites": [["Ca", "2c", 0.25, 0.25, 0.3464], ["Cu", "2a", 0.75, 0.25, 0], ["B", "2c", 0.25, 0.25, 0.8227], ["N", "2c", 0.25, 0.25, 0.651]]}}, "values": {"formation_energy_eV_per_atom": -0.784, "energy_above_hull_meV_per_atom": 79, "cohesive_energy_eV_per_atom": 5.02, "band_gap_eV": 0.0, "states_at_fermi_level_per_eV_per_atom": 0.23, "unenhanced_sommerfeld_coefficient_mJ_per_K2_per_mol_of_atoms": 0.55, "density_g_per_cm3": 4.37, "volume_Å3_per_atom": 12.19, "magnetic_order": "none", "dimensions_of_bonding": 3, "is_polar": false, "nearest_neighbours_Å": {"B–N": 1.36, "Cu–B": 2.24, "Ca–N": 2.42}, "neighbours": {"Ca": "5 N (1 at 2.42 and 4 at 2.48 Å) [CaN₅ square pyramid]", "Cu": "4 B at 2.24 Å and 4 Cu at 2.48 Å [CuB₄ tetrahedron, angles 103 to 113°]", "B": "1 N at 1.36 Å and 4 Cu at 2.24 Å", "N": "1 B at 1.36 Å and 5 Ca (1 at 2.42 and 4 at 2.48 Å)"}, "shortest_distances_of_other_pairs_Å": {"Ca–Cu": 3.25, "Ca–Ca": 3.47}, "lowest_mixture_of_other_formulas": [{"formula": "Ca3B2N4", "space_group": "Cmce", "share_of_atoms": 0.562, "formation_energy_eV_per_atom": -1.361, "structure_is_from": "the Materials Project"}, {"formula": "CaCu5", "space_group": "P6/mmm", "share_of_atoms": 0.25, "formation_energy_eV_per_atom": -0.115, "structure_is_from": "the Materials Project"}, {"formula": "CaB6", "space_group": "Pm-3m", "share_of_atoms": 0.146, "formation_energy_eV_per_atom": -0.477, "structure_is_from": "the Materials Project"}, {"formula": "Cu", "share_of_atoms": 0.042}], "energy_above_that_mixture_meV_per_atom": 79}, "notes_on_the_results": {"notes": ["Through its 5 N, Ca shares edges with 8 Ca, and corners with 4 Ca (Ca–N–Ca 180°). That count leaves out Cu and B.", "No moments survive from a start with parallel spins."]}, "run_times": {"relaxation_and_ground_state": ["The learned potential PET-MAD, first guess at the structure, which DFT may not use (8 atoms): 13 s on 4 vCPUs (AMD EPYC).", "r²SCAN single point, 4 runs (8 atoms): from 8 s (100 k-points, spin-polarised) to 18 s (968 k-points) on 4 vCPUs (Intel Xeon), summing to 46 s.", "r²SCAN relaxation (8 atoms, 384 k-points, 7 steps): 17 s on 4 vCPUs (Intel Xeon).", "r²SCAN single point with band energies (8 atoms, 432 k-points, bands at 214 k-points): 20 s on 4 vCPUs (Intel Xeon).", "Together these used 6.4 vCPU-minutes."]}}